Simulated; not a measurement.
{"formula": "CaCuAgSi2", "space_group": "I-4m2", "property": "electric field gradients and quadrupole couplings", "method": {"name": "r²SCAN", "program": "dft", "known_error": "In our tests on 74 crystals, 83 quadrupole couplings of various elements lay typically 10% from the measured ones, and within 25% four times in five, though small ones can be far off."}, "notes": ["The gradients are for atoms at rest. Vzz is the tensor's principal value of largest size. A coupling is the size of eQVzz/h, for the isotope's tabulated quadrupole moment Q (Stone, IAEA, INDC(NDS)-0833, 2021)."], "caution": "Some of these results are doubtful; see the notes after them.", "values": {"sites": {"Ca": {"Vzz_1e21_V_per_m2": 0.74, "asymmetry": 0.0, "isotope": "43Ca", "quadrupole_coupling_size_MHz": 0.732, "highest_NQR_line_MHz": 0.157}, "Cu": {"Vzz_1e21_V_per_m2": -0.48, "asymmetry": 0.0, "Vzz_axis": "along c", "isotope": "63Cu", "quadrupole_coupling_size_MHz": 2.56, "highest_NQR_line_MHz": 1.28}, "Ag": {"Vzz_1e21_V_per_m2": -1.2, "asymmetry": 0.0}, "Si": {"Vzz_1e21_V_per_m2": 0.25, "asymmetry": 0.59}}}, "structure": {"cell": {"a": 4.147, "c": 10.228}, "sites": [["Ca", "2a", 0, 0, 0], ["Cu", "2c", 0, 0.5, 0.25], ["Ag", "2d", 0, 0.5, 0.75], ["Si", "4e", 0, 0, 0.3869]], "relaxed_in": "r²SCAN", "starting_structure": "a calculated one from the Open Quantum Materials Database"}, "ground_state": {"method": "r²SCAN", "program": "dft", "energy_above_hull_meV_per_atom": 41, "magnetic_order": "none"}, "notes_on_the_results": {"notes": ["At Cu, a coarser mesh of k-points changes the gradient by 5%.", "By Löwdin's projections, Cu's d orbitals hold 9.72 electrons, and dxy + dx²−y² − (dxz + dyz)/2 − dz² is +0.02, with z along the axis of Vzz. These counts move charge from anions to cations, so they compare only between sites with like neighbours, and to about 0.03 electron. A positive imbalance makes Vzz more positive, but uneven p orbitals, which aren't counted, often outweigh it.", "At Ca, Ag and Si, a coarser mesh of k-points may change the gradient by up to a quarter, or by 0.04 × 10²¹ V/m² where it is small."]}, "run_times": {"this_property": ["r²SCAN single point with electric field gradients, 2 runs (5 atoms): 13 s (2,025 k-points) and 37 s (4,608 k-points) on 4 vCPUs (AMD EPYC).", "r²SCAN single point (5 atoms, 972 k-points): 15 s on 4 vCPUs (AMD EPYC).", "Together these used 4.3 vCPU-minutes."]}}